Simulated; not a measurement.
{"formula": "Ge2TeS2", "space_group": "Cc", "property": "large polarons", "method": {"name": "r²SCAN+rVV10, by Fröhlich's model and Feynman's solution of it, from the band masses, the Born charges and the vibrations at Γ, with the response to a field in r²SCAN", "program": "dft", "known_error": "In our tests on six simple semiconductors and halides, the electrons' coupling lay within 20% of the value that follows from measurements in five (listed by Devreese, arXiv:cond-mat/0004497) and was half of it in CuCl (whose measured phonon we took from memory), and holes, edges of d or f bands and compounds of Pb, Bi or Po weren't tested."}, "notes": ["Spin–orbit coupling is left out. Where an edge is made of the levels of Te, other than s levels, it can change that carrier's mass severalfold, and the other values change with the mass.", "Masses are in electron masses, at the polar phonons' energy from each band edge, and α is the Fröhlich coupling. The model leaves out short-range forces, which can trap a carrier whatever its α.", "Here k is in the reciprocal vectors of the cell that is given.", "The remaining notes are on the crystal's structure and ground state.", "The gap in r²SCAN+rVV10 is typically 20 to 30% too narrow, by our tests."], "caution": "Some of these results are doubtful; see the notes after them.", "values": {"electron_frohlich_coupling": 1.24, "electron_polaron_binding_meV": 35, "electron_polaron_mass_m_e": 1.3, "hole_frohlich_coupling": 1.35, "hole_polaron_binding_meV": 38, "hole_polaron_mass_m_e": 1.6, "mean_longitudinal_polar_phonon_meV": 27}, "structure": {"cell": {"a": 9.668, "b": 14.206, "c": 6.706, "beta": 135.03}, "sites": [["Ge", "4a", 0, 0.0596, 0], ["Ge", "4a", 0.229, 0.2313, 0.1463], ["Te", "4a", 0.3291, 0.4151, -0.0218], ["S", "4a", 0.3203, 0.0742, 0.2941], ["S", "4a", 0.4578, 0.2965, 0.6099]], "relaxed_in": "r²SCAN+rVV10", "starting_structure": "a calculated one from the Alexandria database"}, "ground_state": {"method": "r²SCAN+rVV10", "program": "dft", "energy_above_hull_meV_per_atom": 159, "magnetic_order": "none"}, "notes_on_the_results": {"notes": ["ε∞ is 6.39 and ε₀ is 9.38, and 1/ε∞ − 1/ε₀, as a mean over directions, is 0.0496. The longitudinal polar modes that screen most lie between 12 and 42 meV. One mean stands for them only roughly.", "Electrons, at a point near k = (0.19, 0.08, −0.5): the conductivity mass is 0.99, and α uses ⟨√m⟩² = 1.2. Summed over the polar modes, α is 1.24, and with a mean phonon of 28 meV the length √(ħ/2mω) is 10.7 Å. The polaron is bound by 35.0 meV, and its mass is 1.3. With the band's anisotropy, the coupling is taken to add to the polaron's mass as α = 1.58 would in a round band. By direction and band, the masses run from about 0.44 to 2.7 or more, so one mass stands for them only roughly.", "Holes, at the zone-boundary point k = (0, 1, 0): the conductivity mass is 1.1, and α uses ⟨√m⟩² = 1.4. Summed over the polar modes, α is 1.35, and with a mean phonon of 28 meV the length √(ħ/2mω) is 9.8 Å. The polaron is bound by 38.0 meV, and its mass is 1.6. With the band's anisotropy, the coupling is taken to add to the polaron's mass as α = 1.88 would in a round band. By direction and band, the masses run from about 0.46 to 5.6 or more, so one mass stands for them only roughly.", "The stiffness against its softest strain is too small, or too uncertain, to tell whether the structure is mechanically stable.", "With so narrow a calculated gap, ε∞ and a light band's mass can be far off, and the polarons' values with them."]}, "run_times": {"this_property": ["r²SCAN+rVV10 finite-difference Γ-point phonons with their ground state (10 atoms, 48 k-points): 5.6 min on 4 vCPUs (AMD EPYC).", "r²SCAN DFPT permittivity and Born charges with their ground state (10 atoms, 48 k-points, further k-points of its own for the field's response): 26 s on 16 vCPUs (AMD EPYC).", "r²SCAN+rVV10 single point with band energies, 6 runs (10 atoms, 32 k-points): from 5 s (bands at 1 k-point) to 97 s (bands at 393 k-points) on 4 vCPUs, summing to 3.9 min.", "Together these used 45 vCPU-minutes."]}}